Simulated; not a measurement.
{"formula": "Ca3Ge3Mo2O12", "space_group": "Ia-3d", "property": "electric field gradients and quadrupole couplings", "method": {"name": "r²SCAN+U (U = 2.7 eV on Mo)", "program": "dft", "known_error": "In our tests on 74 crystals, none a known magnet or with a U, 83 quadrupole couplings lay typically 10% from the measured ones, but small ones can be far off, and in four salts with nearly degenerate d orbitals Fe's Mössbauer splittings were mostly 1.6 to 3 times too large."}, "notes": ["The gradients are for atoms at rest. Vzz is the tensor's principal value of largest size. A coupling is the size of eQVzz/h, for the isotope's tabulated quadrupole moment Q (Stone, IAEA, INDC(NDS)-0833, 2021).", "The gradients are those of the magnetic state, whose order, uneven filling of the orbitals or slight distortion can give a site a gradient or an asymmetry that the structure's symmetry forbids. Where it makes a site's atoms differ, the largest is given. An NQR line leaves out the hyperfine field of that order, which would split it.", "The remaining notes are on the crystal's structure and ground state.", "The gap in r²SCAN+U may be too narrow, but a U on Mo or W can also open a gap in a crystal that is really a metal.", "r²SCAN+U can choose the wrong magnetic order, or give one to a crystal that really has none."], "structure": {"cell": {"a": 12.547}, "sites": [["Ca", "24c", 0.125, 0, 0.25], ["Ge", "24d", 0.375, 0, 0.25], ["Mo", "16a", 0, 0, 0], ["O", "96h", 0.0351, 0.0546, 0.6567]], "relaxed_in": "r²SCAN+U (U = 2.7 eV on Mo)", "starting_structure": "a calculated one from the Alexandria database"}, "values": {"sites": {"Ca": {"Vzz_1e21_V_per_m2": -2.32, "asymmetry": 0.25, "isotope": "43Ca", "quadrupole_coupling_size_MHz": 2.28, "highest_NQR_line_MHz": 0.486}, "Ge": {"Vzz_1e21_V_per_m2": -4.18, "asymmetry": 0.0, "isotope": "73Ge", "quadrupole_coupling_size_MHz": 19.8, "highest_NQR_line_MHz": 3.3}, "Mo": {"Vzz_1e21_V_per_m2": 1.01, "asymmetry": 0.0, "isotope": "95Mo", "quadrupole_coupling_size_MHz": 0.538, "highest_NQR_line_MHz": 0.161}, "O": {"Vzz_1e21_V_per_m2": 9.55, "asymmetry": 0.41, "Vzz_axis": "towards a neighbouring Ge", "isotope": "17O", "quadrupole_coupling_size_MHz": 5.91, "highest_NQR_line_MHz": 1.72}}}, "ground_state": {"method": "r²SCAN+U", "program": "dft", "energy_above_hull_meV_per_atom": 0, "magnetic_order": "antiferromagnetic"}, "notes_on_the_results": {"notes": ["By Löwdin's projections, O's p orbital along the axis of Vzz holds 1.54 electrons, and the two across it 1.77 each on average. These counts move charge from anions to cations, so they compare only between sites with like neighbours, and to about 0.03 electron. In our tests such counts followed large changes of a gradient, but not always those of about 10%."]}, "run_times": {"this_property": ["r²SCAN+U single point with electric field gradients (80 atoms, 4×4×4 k-mesh, spin-polarised): 2.1 min on 16 vCPUs (Intel Xeon).", "r²SCAN+U single point (80 atoms, 4×4×4 k-mesh, spin-polarised): 2.4 min on 16 vCPUs (Intel Xeon).", "Together these used 72 vCPU-minutes."]}}